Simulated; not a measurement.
{"formula": "MgCuSn", "space_group": "F-43m", "property": "phonon spectrum", "method": {"name": "harmonic phonons by finite displacements in r²SCAN", "program": "The DFT code for the forces and phonopy 4.13 for the interpolation, with our own scripts for the force constants and sums", "known_error": "In our tests on crystals that r²SCAN makes metals without moments, the entropy at 298 K was typically 2% from the measured one and at worst 13% too low (13 crystals), the highest optical frequency at Γ, without any longitudinal shift, typically 4% and at worst 14% (14), and the zone's boundary wasn't tested."}, "notes": ["The force constants are from frozen waves at 6 distinct wavevectors, on a superlattice that is at least 12 Å across.", "The electrons are smeared by 0.15 eV, which weakens any anomaly that comes from the Fermi surface.", "The sums over the modes are given whether or not the crystal survives to each temperature, and leave out anharmonicity, thermal expansion and the electrons' part.", "The k-points can move a metal's low modes far: in our tests a denser mesh raised one by half in one metal, and made a large imaginary one real in another.", "An instability that the Fermi surface causes between the calculated wavevectors could be missed, as could a weak one to a uniform strain.", "The Debye temperature is that of a Debye spectrum with the same mean frequency, and can lie far from the usual one, which rests on the sound waves.", "The dispersion's lines are in the reciprocal axes of the conventional cell, and run from Γ up to the wave that doubles the primitive cell. A point with * is interpolated, which is least sure for the lowest branches, and can make a real mode imaginary.", "The values leave out spin–orbit coupling."], "caution": "The crystal's structure or ground state is in some doubt; see the notes after the results.", "structure": {"cell": {"a": 6.178}, "sites": [["Mg", "4a", 0, 0, 0], ["Cu", "4c", 0.25, 0.25, 0.25], ["Sn", "4b", 0.5, 0.5, 0.5]], "relaxed_in": "r²SCAN", "starting_structure": "a calculated one from the Materials Project"}, "values": {"has_imaginary_modes": false, "highest_frequency_cm-1": 245, "optical_frequencies_at_gamma_cm-1": [163, 163, 163, 230, 230, 230], "frequencies_at_zone_boundary_cm-1": {"L": [80, 80, 130, 152, 152, 162, 229, 231, 231], "X": [100, 100, 104, 130, 130, 167, 229, 242, 242]}, "dispersion_cm-1": {"(ζ, 0, 0)": {"ζ = 0": [0, 0, 0, 163, 163, 163, 230, 230, 230], "ζ = 1/4*": [35, 35, 61, 159, 159, 159, 227, 232, 232], "ζ = 1/2": [65, 65, 103, 150, 150, 151, 225, 236, 236], "ζ = 3/4*": [89, 89, 108, 138, 138, 160, 228, 240, 240], "ζ = 1": [100, 100, 104, 130, 130, 167, 229, 242, 242]}, "(ζ, ζ, 0)": {"ζ = 0": [0, 0, 0, 163, 163, 163, 230, 230, 230], "ζ = 1/4*": [48, 48, 81, 155, 157, 158, 228, 229, 233], "ζ = 1/2": [84, 85, 114, 145, 145, 159, 226, 231, 240], "ζ = 3/4*": [101, 102, 108, 132, 136, 169, 231, 239, 240], "ζ = 1": [100, 100, 104, 130, 130, 167, 229, 242, 242]}, "(ζ, ζ, ζ)": {"ζ = 0": [0, 0, 0, 163, 163, 163, 230, 230, 230], "ζ = 1/8*": [30, 30, 53, 159, 161, 161, 230, 230, 230], "ζ = 1/4*": [55, 55, 97, 154, 156, 156, 230, 230, 230], "ζ = 3/8*": [73, 73, 123, 152, 152, 157, 229, 231, 231], "ζ = 1/2": [80, 80, 130, 152, 152, 162, 229, 231, 231]}}, "density_of_states": {"bin_width_cm-1": 20, "percent_of_modes": [0, 1, 2, 5, 14, 11, 8, 19, 7, 0, 0, 29, 5]}, "mean_frequency_cm-1": 158, "mean_frequency_by_element_cm-1": {"Mg": 212, "Cu": 150, "Sn": 113}, "debye_temperature_of_the_mean_frequency_K": 304, "widest_gap_cm-1": 54, "branch_groups": [{"branches": 6, "range_cm-1": [0, 171], "kinetic_energy_percent": {"Sn": 48, "Cu": 42, "Mg": 10}}, {"branches": 3, "range_cm-1": [225, 245], "kinetic_energy_percent": {"Mg": 80, "Cu": 15}}], "zero_point_energy_meV_per_atom": 29.5, "vibrational_free_energy_meV_per_atom": {"50 K": 29, "100 K": 25, "200 K": 6, "298 K": -25, "600 K": -162, "1000 K": -403}, "vibrational_entropy_J_per_K_mol_atoms": {"50 K": 3.3, "100 K": 11.5, "200 K": 25.2, "298 K": 34.4, "600 K": 51.3, "1000 K": 63.9}, "isochoric_heat_capacity_J_per_K_mol_atoms": {"50 K": 7.4, "100 K": 16.4, "200 K": 22.2, "298 K": 23.6, "600 K": 24.6, "1000 K": 24.8}, "isochoric_specific_heat_at_298_K_J_per_g_K": 0.343, "mean_on_site_force_constant_N_per_m": {"Mg": 67, "Cu": 92, "Sn": 100}, "rms_displacement_along_one_axis_at_298_K_Å": {"Mg": 0.102, "Cu": 0.09, "Sn": 0.085}, "rms_displacement_along_one_axis_at_0_K_Å": {"Mg": 0.06, "Cu": 0.045, "Sn": 0.038}}, "ground_state": {"method": "r²SCAN", "program": "dft", "energy_above_hull_meV_per_atom": 0, "magnetic_order": "none"}, "notes_on_the_results": {"notes": ["The zone's boundary is listed only where a wave doubles the cell. The softest mode there has 57% of its kinetic energy on Sn and 37% on Cu, and moves the atoms mostly across the wavevector. Cu moves furthest.", "The remaining notes are on the crystal's structure and ground state.", "Learned potentials relaxed some other structures of this formula and put them higher, and DFT didn't calculate them, so one may still be lower."]}, "run_times": {"this_property": ["r²SCAN single point (3 atoms, 3,456 k-points): 10 s on 4 vCPUs (AMD EPYC).", "r²SCAN single point, 14 runs: from 17 s (3 atoms, 3,456 k-points) to 70 s (12 atoms, 864 k-points) on 16 vCPUs (AMD EPYC), summing to 11 min.", "phonopy, phonon spectrum and thermal properties from given force constants (3 atoms): 2 s on 4 vCPUs (AMD EPYC).", "phonopy, phonon density of states from given force constants (3 atoms): 1 s on 4 vCPUs (AMD EPYC).", "phonopy, phonon dispersion from given force constants (3 atoms): 1 s on 4 vCPUs (AMD EPYC).", "Together these used 3.0 vCPU-hours."]}}